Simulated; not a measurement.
{"formula": "TiMn2Co5", "space_group": "I4/mmm", "property": "magnetocrystalline anisotropy and orbital moments", "method": {"name": "r²SCAN with spin–orbit coupling, in the projected form, by second variation, summed by tetrahedra, without the spins' canting", "program": "dft", "known_error": "On 20 ferromagnetic metals in our tests, given their measured structures and orders, it had the measured easy direction for 16 and the anisotropy constant within a factor of two for 10, but another order can reverse its sign. r²SCAN has no unique form for spins that can tilt. On 60 random magnets with small cells, in the DFT code but with smearing, older PAW data and coarser k-meshes, the spin–orbit part in its multicollinear form, which we trust less, differed from the projected form's by a median of 21%, and had the other sign for 6."}, "notes": ["These values belong to the calculated collinear order, which may well not be the real one, and another order would have others.", "The anisotropy is for 0 K, and includes the dipolar energy. We haven't tested the orbital moments against measurements.", "An element's sites are numbered as they come in the structure.", "The remaining notes are on the crystal's structure and ground state.", "r²SCAN puts the magnetic metals Cr, Fe and Co too low in energy beside many of their compounds, so one that has been made can seem unstable, most of all where that element is among its competing phases.", "r²SCAN can give a metal moments that are too large, or that the real one lacks, and can choose the wrong order."], "values": {"anisotropy_constant_MJ_per_m3": -0.72, "anisotropy_energy_meV_per_magnetic_atom": -0.061, "easy_plane_at_right_angles_to": "c", "direction_is_clear_of_the_k_point_error": true, "field_that_turns_it_out_of_the_plane_T": 1.1, "spin_magnetisation_T": 1.68, "orbital_moments_μB": {"spins along c": {"Ti": -0.017, "Mn": 0.011, "Co1": 0.087, "Co2": 0.054}, "spins along a": {"Ti": -0.013, "Mn": 0.015, "Co1": 0.089, "Co2": 0.053}}}, "structure": {"cell": {"a": 4.075, "c": 11.55}, "sites": [["Ti", "2a", 0, 0, 0], ["Mn", "4e", 0, 0, 0.2528], ["Co", "2b", 0, 0, 0.5], ["Co", "8g", 0, 0.5, 0.1223]], "relaxed_in": "r²SCAN", "starting_structure": "a calculated one from the Alexandria database"}, "ground_state": {"method": "r²SCAN", "program": "dft", "energy_above_hull_meV_per_atom": 42, "magnetic_order": "ferrimagnetic"}, "notes_on_the_results": {"notes": ["Spin–orbit coupling is added to the collinear state by second variation. In r²SCAN the spin moments within atomic spheres are Ti −0.63, Mn 3.39, Co1 2.05, Co2 1.63 μB. The magnetic atoms are taken to be those of Mn, Co1 and Co2.", "The spins lie in the plane at right angles to c. Along c they cost 0.061 meV per magnetic atom more, so K = −0.72 MJ/m³, to within about 0.01 from the k-points and how they are summed.", "In meV per magnetic atom, the energy along a less that along c is made of −0.046 from spin–orbit coupling in second variation with smearing, −0.002 from removing the smearing and −0.014 from the dipolar fields between the atoms (without a sample's shape). Half the change in each element's spin–orbit energy is Ti +0.001, Mn −0.016, Co −0.031. That splits what two elements cause together equally between them, and would add up to the first part if second order were exact.", "Orbital moments are means over a site's atoms, projected on orthogonalised (Löwdin) atomic orbitals, in second variation, and positive where parallel to the atom's spin.", "As a magnet it has no easy axis, and so no magnetic hardness.", "The dipolar part is summed over the spin density of the run without spin–orbit coupling. It leaves out each atom's field on itself, taking an atom to be all the points that lie nearest to it.", "In its projected form, r²SCAN sees the spin density only along the direction that is being tested, so a tilt of the spins away from that direction has no exchange field. Symmetry lets the spins cant when they lie along some of these directions. The projected form leaves out the energy of that canting, which can exceed the whole anisotropy, and reverse its sign.", "The finest k-mesh has 4,096 points. The directions' energies are summed on it by tetrahedra, which have no smearing but converge more slowly with the k-mesh. The density, the spin and orbital moments and the elements' shares have a Gaussian smearing of 0.1 eV. The PAW data and the cutoff, of 561 eV, are the defaults of the DFT code."]}, "run_times": {"this_property": ["r²SCAN single point (8 atoms, 512 k-points, spin-polarised): 29 s on 4 vCPUs (Intel Xeon).", "NumPy and SciPy, dipolar sum over the spin density: 4 s on 4 vCPUs (Intel Xeon).", "r²SCAN single point with force-theorem magnetic anisotropy, continued from the converged state, 2 runs (8 atoms, 512 k-points, spin-polarised): 2.4 min and 8.0 min (4,096-point k-mesh for the non-self-consistent bands) on 4 vCPUs (Intel Xeon).", "Together these used 44 vCPU-minutes."]}}